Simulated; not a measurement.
{"formula": "Fe3ZnSb12", "space_group": "R-3", "property": "relaxed structure and formation energy", "method": {"name": "r²SCAN", "program": "dft", "known_error": "On magnetic metals in our tests, it missed measured formation enthalpies by 0.08 eV per atom and volumes by 2% on average. Its competing phases and elements may have used any of our builds. Put on one zero, their energies agreed within 0.13 meV per atom in nine of ten, but about one magnetic run in fifty ended in another state."}, "notes": ["A learned potential took the relaxation's first steps, and DFT finished it. No distortion of lower symmetry was looked for, except any that an order of spins or orbitals brings, so the crystal may be unstable against one.", "The values with spin–orbit coupling rest on a further run, with no atom moved and the spins started along c. All the others leave it out.", "The hull is built from a list of measured and predicted phases of these elements, in the same method. Most of those were relaxed by a learned potential and then loosely by DFT, which in a few left the potential's cell as it was.", "In our tests the cohesive energies of 22 transition metals missed by 0.4 eV per atom on average, and a compound carries its elements' errors in proportion.", "The states at the Fermi level are averaged over about 0.1 eV.", "A label such as Sb1 counts that element's sites, in the structure's order.", "Our list of phases has no other structure of this formula, so none was compared.", "r²SCAN puts the magnetic metals Cr, Fe and Co too low in energy beside many of their compounds, so one that has been made can seem unstable, most of all where that element is among its competing phases. In our tests, the formation energies of CoSb, Co₂P, Zr₂Co, HfCo₂, FeGe, FeSi and Cr₃Si lay about 0.1 to 0.2 eV per atom above measured ones, but those of Pt's alloys with Cr or Fe (CrPt₃, FePt, FePt₃ and Fe₃Pt) lay about as far below.", "r²SCAN can give a metal moments that are too large, or that the real one lacks, and can choose the wrong order."], "structure": {"cell": {"a": 13.139, "c": 8.063}, "sites": [["Fe", "9d", 0.5, 0, 0.5], ["Zn", "3b", 0, 0, 0.5], ["Sb", "18f", 0.0084, 0.1829, 0.3236], ["Sb", "18f", 0.0596, 0.7837, 0.1166]], "relaxed_in": "r²SCAN", "before_relaxation": {"source": "a calculated one, made by putting other elements into a structure from the Materials Project or the Crystallography Open Database and relaxing it with the learned potential PET-OMat", "space_group": "R-3", "cell": {"a": 13.142, "c": 8.012}, "sites": [["Fe", "9d", 0.5, 0, 0.5], ["Zn", "3b", 0, 0, 0.5], ["Sb", "18f", 0.0066, 0.1837, 0.3235], ["Sb", "18f", 0.0558, 0.7835, 0.1122]]}}, "values": {"formation_energy_eV_per_atom": 0.067, "energy_above_hull_meV_per_atom": 85, "cohesive_energy_eV_per_atom": 2.81, "band_gap_eV": 0.0, "states_at_fermi_level_per_eV_per_atom": 0.36, "unenhanced_sommerfeld_coefficient_mJ_per_K2_per_mol_of_atoms": 0.86, "density_g_per_cm3": 7.0, "volume_Å3_per_atom": 25.11, "magnetic_order": "antiferromagnetic", "kind_of_order_is_decided_in_this_method": true, "net_moment_μB_per_formula_unit": 0.0, "formation_energy_with_spin_orbit_eV_per_atom": 0.069, "band_gap_with_spin_orbit_eV": 0.0, "states_at_fermi_level_with_spin_orbit_per_eV_per_atom": 0.37, "dimensions_of_bonding": 3, "is_polar": false, "nearest_neighbours_Å": {"Fe–Sb": 2.54, "Zn–Sb": 2.75}, "neighbours": {"Fe": "6 Sb (2 at 2.54, 2 at 2.59 and 2 at 2.61 Å) [octahedron, angles 82 to 98°]", "Zn": "6 Sb at 2.75 Å [octahedron, angles 84 to 96°]", "Sb1": "1 Fe at 2.54 Å, 1 Zn at 2.75 Å and 2 Sb at 2.90 and 2.99 Å", "Sb2": "2 Fe at 2.59 and 2.61 Å (127° apart) and 2 Sb at 2.90 and 2.99 Å"}, "lowest_mixture_of_other_formulas": [{"formula": "Sb", "share_of_atoms": 0.625}, {"formula": "ZnSb2", "space_group": "P2_1/c", "share_of_atoms": 0.188, "formation_energy_eV_per_atom": -0.097, "structure_is_by_analogy": true}, {"formula": "Fe", "share_of_atoms": 0.188}], "energy_above_that_mixture_meV_per_atom": 85}, "notes_on_the_results": {"notes": ["The formation energy is relative to ferromagnetic bcc Fe, hcp Zn and rhombohedral Sb."]}, "run_times": {"relaxation_and_ground_state": ["The learned potential PET-OMat, first guess at the structure, which DFT may not use (16 atoms): 14 s on 4 vCPUs (Intel Xeon).", "r²SCAN single point, 3 runs (16 atoms): from 15 s (5×5×5 k-mesh, light settings) to 24 s (3×3×3 k-mesh, spin-polarised) on 4 vCPUs (AMD EPYC), summing to 62 s.", "r²SCAN single point, 18 runs: from 15 s (16 atoms, 256 k-points) to 1.9 min (32 atoms, 80 k-points, spin-polarised, light settings) on 16 vCPUs (AMD EPYC), summing to 11 min.", "r²SCAN relaxation, 6 runs: from 17 s (16 atoms, 5×5×5 k-mesh, 6 steps) to 72 s (16 atoms, 112 k-points, spin-polarised, 13 steps) on 16 vCPUs (AMD EPYC), summing to 5.3 min.", "r²SCAN single point with band energies (32 atoms, 108 k-points, bands at 46 k-points, spin-polarised): 2.0 min on 16 vCPUs (AMD EPYC).", "r²SCAN single point with density of states (32 atoms, 32 k-points, 256-point k-mesh for the density of states, spin-polarised): 62 s on 16 vCPUs (AMD EPYC).", "r²SCAN+SOC single point with density of states (32 atoms, 32 k-points, 256-point k-mesh for the density of states): 3.6 min on 16 vCPUs (AMD EPYC).", "Together these used 6.3 vCPU-hours."]}}